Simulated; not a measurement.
{"step": "CHOH* → CH* + OH*", "face": "Ni(111)", "about": "Part of a network of reactions for the thermal atomic layer deposition of Ni on itself. The slab was cut from the crystal at rev-vdW-DF2's lattice (a = 3.497 Å), and is 6.1 Å thick, with its lowest 50% of atoms held. It's a magnet in rev-vdW-DF2, with up to 0.7 μB on an atom, and the learned potentials that proposed its structures take no spin. In rev-vdW-DF2's tests of this slab with Cl, CO and an adatom, a finer k-mesh than the energies' moved an energy of adsorption by up to 0.01 eV (0.8%), a wider cell (where the site was the same) by 0.007 eV (0.4%), and more held layers by 0.01 eV (0.6%), where the percentages are of those energies' mean size. r²SCAN+rVV10 makes the clean slab a stronger magnet than rev-vdW-DF2 does (0.81 μB an atom against 0.65), and can stand apart on it: counted from CH₄ and H₂, it puts a C atom 0.48 eV higher, against at most 0.13 on the pure metals without spin.", "method": "Plane-wave PAW DFT in our DFT code. rev-vdW-DF2 made the structures and vibrations, from starts that learned potentials proposed, and r²SCAN+rVV10, optB88-vdW and RPBE are single points on those structures. optB88-vdW is close kin to rev-vdW-DF2, so their agreement shows little, and RPBE has no dispersion, so it binds large fragments too weakly. A star marks what is adsorbed. Each fragment is alone in its cell on a clean face, where a film that grows is crowded and rough. Energies are electronic, with no zero-point energy unless they say so. The slab is Ni64, with its lowest 32 atoms held, in a cell of 0.85 nm² by 22.5 Å, with a dipole correction. Its k-mesh is 2×2 shifted for structures and 3×3 shifted for energies, which are extrapolated from a Gaussian smearing of 0.2 eV. Each energy had a search for lower electronic states. rev-vdW-DF2's also tested for a magnet, and the other methods have spin only where it found one. Wavenumbers are with the slab held still, so by the reduced mass the stretch of a bond to one of its atoms is too low, by up to about half where that atom is much the lighter. Reactants and products are each at their lowest found, and apart, from runs that aren't among those timed here. Atoms count as bonded within 1.22 times the sum of their covalent radii plus 0.1 Å, and hollows of different stacking aren't told apart.", "search": "The learned potential PET-MAD began 18 scans and 40 guesses with the bonds half made, and refined the lowest, which it also tried at 24 other places. Another learned potential climbed from 32 copies of the lowest tops. DFT tried 3 of the lowest paths, and a lower one may exist. Moves between sites and conformers are taken to be faster than the step. One calculator jumped between all these structures, which is the likely cause of any warning on its trajectory's energy.", "known_errors": ["Against 15 barriers of small molecules on Ru, Rh, Ir and NiAl, derived from measurements (three are those of functionals that match molecular beams, one of them RPBE), the mean absolute error was 0.41 eV (46% of the mean size) in rev-vdW-DF2, 0.50 (55%) in r²SCAN+rVV10, 0.35 (39%) in optB88-vdW and 0.16 (18%) in RPBE. On average rev-vdW-DF2 put the 7 from the gas 0.56 eV (77%) too low, the 5 splittings on the surface 0.29 eV (31%) too low and the 3 recombinations 0.28 eV (22%) too high. In rev-vdW-DF2, 29 differences between them of over 0.2 eV (0.87 on average) were 58% off, and 86% had the right sign. So rev-vdW-DF2 missed our pass mark (0.2 eV and 25%, with differences under 50% off and 85% right in sign). RPBE met it. Trends between faces are barely tested. No measured case had a halogen, a precursor or a large ligand, or was on Mo or a silicide.", "A random 162 steps were searched again on PET-MAD alone, about three times as hard and from another seed. In rev-vdW-DF2 its top was over 0.1 eV lower (about 14% of a typical barrier) in 24, and that much higher in 11. Only 10 of the lower ones were converged saddles that lead to the products, and those were at most 0.5 eV lower.", "As a test of the program alone, VASP made r²SCAN+rVV10 single points on the same structures for 1099 steps of smaller fragments without spin. Its barriers differed from our DFT code's by a mean 0.004 eV (0.6% of their mean size), and by at most 0.03."], "outcome": "The top is a saddle that was converged on DFT's forces, with a negative curvature along its mode. DFT relaxations from its two sides gave the structures before and after it. Those could stop at 0.05 eV/Å, so either may be a shelf and no true minimum.", "top_above_the_reactants_eV": {"rev-vdW-DF2": 0.69, "r²SCAN+rVV10": 0.65, "optB88-vdW": 0.61, "RPBE": 0.76, "range": "0.15 eV, 22% of their mean size (0.08 eV without RPBE)"}, "reaction_energy_eV": {"rev-vdW-DF2": -0.78, "r²SCAN+rVV10": -1.1, "optB88-vdW": -0.85, "RPBE": -0.59, "range": "0.51 eV, 61% of their mean size (0.32 eV without RPBE)", "signs": "agree"}, "rates": {"about": "By transition-state theory, at kT/h over the highest in free energy of the top and the two sides, with no tunnelling, diffusion or count of equivalent paths. Where two fragments meet, a constant is per site, and is to be multiplied by both coverages. The adsorbate's atoms vibrate harmonically on a rigid slab, with imaginary modes and those under 50 cm⁻¹ raised to that, which understates the entropy of what is loosely bound.", "°C": [200, 300, 400], "forward": {"rev-vdW-DF2_zero_point_change_to_the_top_eV": -0.04, "rev-vdW-DF2_prefactor_over_the_top_at_300_°C_per_s": "4.9e+12", "log10_rate_constant_per_s": {"rev-vdW-DF2": [5.7, 6.9, 7.8], "r²SCAN+rVV10": [6.1, 7.3, 8.1], "optB88-vdW": [6.5, 7.6, 8.4], "RPBE": [4.9, 6.3, 7.3], "range": [1.6, 1.3, 1.1], "range_without_RPBE": [0.8, 0.7, 0.6]}}, "backward": {"rev-vdW-DF2_zero_point_change_to_the_top_eV": -0.01, "rev-vdW-DF2_prefactor_over_the_top_at_300_°C_per_s": "2.0e+13", "log10_rate_constant_per_s": {"rev-vdW-DF2": [-2.3, 0.5, 2.4], "r²SCAN+rVV10": [-5.3, -2.0, 0.3], "optB88-vdW": [-2.2, 0.6, 2.5], "RPBE": [-0.9, 1.6, 3.3], "range": [4.4, 3.6, 3.0], "range_without_RPBE": [3.1, 2.6, 2.2]}}}, "in_rev-vdW-DF2": {"apart": {"CHOH*": "C to 3 Ni; H to 1 Ni", "CH*": "C to 3 Ni", "OH*": "O to 3 Ni"}, "along_the_path": {"before": {"eV_against_the_top_on_the_structures_mesh": -0.46, "parting_C1–O3_Å": 1.44, "bonded": "C to 2 Ni; O to 1 Ni"}, "top": {"eV_against_the_top_on_the_structures_mesh": 0.0, "parting_C1–O3_Å": 1.91, "bonded": "C to 3 Ni; O to 1 Ni"}, "after": {"eV_against_the_top_on_the_structures_mesh": -1.42, "parting_C1–O3_Å": 4.31, "bonded": "C to 3 Ni; O to 3 Ni"}}, "at_the_top": {"bonds_to_the_slab_Å": {"C1–Ni(s)": [1.83, 1.83, 2.15], "O3–Ni(s)": [1.93]}, "own_bonds_Å": {"C1–H2": 1.1, "O3–H4": 0.98}, "bader_charge_e": -0.57, "bader_charges_e": {"C1": -0.28, "H2": 0.1, "O3": -0.92, "H4": 0.54}, "work_function_eV": {"clean": 5.33, "with_it": 5.02}, "d_band_centre_of_the_bonded_atoms_when_clean_eV": -1.46, "moment_of_the_cell_μB": {"clean": 41.45, "with_it": 40.15}, "largest_move_of_a_slab_atom_Å": 0.14, "wavenumbers_cm-1": "427i 119 134 379 431 581 606 646 745 929 3010 3566", "structure_Å": "C1 0.00 0.00 1.31; H2 0.03 -0.41 2.33; O3 -0.01 1.80 1.95; H4 -0.90 1.89 2.35; Ni(s) -0.01 -1.76 0.08; Ni(s) -1.29 0.31 0.05; Ni(s) 1.27 0.31 0.03; Ni(s) -0.02 2.49 0.14"}}, "run_times": ["a search for a fragment's poses with the learned potential PET-MAD (68 atoms): 195 s on 16 vCPUs (Intel Xeon).", "a search for a step's saddles with the learned potential PET-MAD (68 atoms): 1,479 s on 16 vCPUs (Intel Xeon).", "rev-vdW-DF2 search for a saddle and its ends in our DFT code, with the learned potential PET-MAD choosing the steps (68 atoms): 1,406 s on 16 vCPUs (Intel Xeon).", "rev-vdW-DF2 relaxation of a slab in our DFT code (64 atoms): 78 s on 16 vCPUs (AMD EPYC).", "rev-vdW-DF2 single point on a slab in our DFT code, with a search for lower electronic states, 3 runs (64 to 68 atoms): 145 to 168 s each on 16 vCPUs (AMD EPYC, Intel Xeon).", "r²SCAN+rVV10 single point on a slab in our DFT code, with a search for lower electronic states, 2 runs (64 to 68 atoms): 550 to 1,581 s each on 16 vCPUs (Intel Xeon).", "optB88-vdW single point on a slab in our DFT code, with a search for lower electronic states, 2 runs (64 to 68 atoms): 158 to 399 s each on 16 vCPUs (AMD EPYC, Intel Xeon).", "RPBE single point on a slab in our DFT code, with a search for lower electronic states, 2 runs (64 to 68 atoms): 145 to 316 s each on 16 vCPUs (Intel Xeon).", "searches for saddles and their ends with a learned potential, and not DFT (68 atoms): 17 s on one shared H100.", "rev-vdW-DF2 force constants of an adsorbate by finite differences in our DFT code (68 atoms): 467 s on 16 vCPUs (Intel Xeon)."]}